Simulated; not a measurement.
{"formula": "SrWO4", "space_group": "I4_1/a", "property": "the optical frequencies, with the atoms that move in each", "method": {"name": "lattice dynamics at Γ, starting from the crystal as relaxed in PBE+U (U = 6.2 eV on W)", "program": "our DFT code", "run_in": "PBE+U", "as_run": ["Our DFT code calculated the vibrations at Γ by perturbation theory in PBE+U, for the relaxed crystal."], "in_general": "The harmonic frequencies at the zone centre of the primitive cell are calculated in the ground state's own method and magnetic order, for a metal or an insulator. They leave out the longitudinal shift, anharmonicity and the rest of the zone, so they can't show that a crystal is stable. Against 15 or more crystals' measurements, r²SCAN's and HSE06's highest frequency was typically 2 or 3% off, more if soft. Our DFT code gives the force constants, or VASP the forces on displaced atoms, from which our own scripts take them. The scripts impose the crystal's symmetry and the acoustic sum rule, and find the modes."}, "notes": ["Our DFT code calculated the vibrations at Γ by perturbation theory in PBE+U, for the relaxed crystal."], "values": {"lowest_optical_vibration_at_Γ_in_cm⁻¹": 74, "highest_vibration_at_Γ_without_the_longitudinal_shift_in_cm⁻¹": 897}, "structure": {"origin_choice": 2, "cell": {"a": 5.498, "c": 12.082}, "sites": [["Sr", "4a", 0, 0.25, 0.125], ["W", "4b", 0, 0.25, 0.625], ["O", "16f", 0.1393, 0.0146, 0.7071]], "relaxed_in": "PBE+U (U = 6.2 eV on W)", "starting_structure": "a calculated one from the Materials Project"}, "notes_on_the_results": {"notes": ["Optical vibrations at Γ in cm⁻¹, each with the element that has the largest share of its kinetic energy: 74 (80% W), 97 (×2, 69% W), 121 (×2, 85% Sr), 126 (72% Sr), 129 (×2, 58% Sr), 138 (×2, 74% O), 146 (94% Sr), 183 (100% O), 222 (×2, 95% O), 234 (100% O), 241 (90% O), 288 (×2, 89% O), 314 (99% O), 317 (100% O), 361 (97% O), 362 (×2, 95% O), 389 (98% O), 392 (100% O), 769 (90% O), 771 (×2, 88% O), 776 (×2, 87% O), 809 (87% O), 897 (100% O), 897 (100% O). In a polar crystal these are the transverse frequencies.", "Each element's frequency in cm⁻¹, if one of its atoms moved in every primitive cell, all in step, with the other atoms held, as a root mean square over sites and directions: Sr 123, W 292 and O 505. The root mean square of all the frequencies at Γ, with the three acoustic ones as zero, is 432 cm⁻¹."]}, "run_times": {"this_calculation": ["Our DFT code, PBE+U DFPT Γ-point phonons with their ground state (12 atoms, 75 k-points): 31 s on 16 vCPUs (Intel Xeon)."]}}